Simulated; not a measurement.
{"formula": "C12H17NS2", "space_group": "P2_1", "property": "effective masses", "method": {"name": "r²SCAN+rVV10 without spin–orbit coupling or phonons, as the bare bands' conductivity masses, averaged over each edge's carriers at 300 K", "program": "The DFT code and BoltzTraP2 26.3.1"}, "notes": ["A carrier's mass is the harmonic mean over directions.", "The distance to the next band is the least at one k-point, among the states within 0.1 eV of the edge.", "A density-of-states mass gives the effective density of states at 300 K, and can lie under the conductivity mass where a band isn't parabolic.", "Values are capped at 50 mₑ. A heavier mass is only rough, and the interpolation's noise can make it far too light.", "Coordinates of k are in the reciprocal axes of the conventional cell.", "The remaining notes are on the crystal's structure and ground state.", "In a crystal of molecules, the gap in r²SCAN+rVV10 was typically 35 to 45% narrower than by G₀W₀ in our tests."], "values": {"electron_mass_mₑ": 4.0, "electron_masses_by_direction_mₑ": {"along b": 1.6, "at 8° from the normal to the ab plane": 7.7, "at 8° from a": "over 50"}, "electron_density_of_states_mass_mₑ": 4.8, "effective_density_of_conduction_states_at_300_K_per_cm3": 2.6e+20, "conduction_bottom_at": "zone-boundary point k = (0.5, 0, −0.5)", "distance_to_the_next_conduction_band_eV": 0.33, "hole_mass_mₑ": 8.6, "hole_masses_by_direction_mₑ": {"at 17° from the normal to the ab plane": 5.4, "along b": 6.9, "at 17° from a": "over 50"}, "hole_density_of_states_mass_mₑ": 6.4, "effective_density_of_valence_states_at_300_K_per_cm3": 4e+20, "valence_top_at": "zone-boundary point k = (0.5, 0, −0.5)", "distance_to_the_next_valence_band_eV": 0.08}, "structure": {"cell": {"a": 8.618, "b": 5.507, "c": 12.647, "beta": 106.24}, "sites": [["C", "2a", 0.0097, 0, 0.3556], ["C", "2a", 0.0046, 0.3124, 0.7364], ["C", "2a", 0.1479, 0.4546, 0.9596], ["C", "2a", 0.2373, 0.4011, 0.5932], ["C", "2a", 0.2522, 0.7902, 0.8625], ["C", "2a", 0.2741, 0.5633, 0.9133], ["C", "2a", 0.3184, 0.6114, 0.5503], ["C", "2a", 0.3573, 0.8708, 0.8046], ["C", "2a", 0.4112, 0.4294, 0.9123], ["C", "2a", 0.4182, 0.3004, 0.2814], ["C", "2a", 0.4827, 0.0112, 0.1447], ["C", "2a", 0.4881, 0.7295, 0.797], ["H", "2a", 0.0121, 0.2552, 0.5275], ["H", "2a", 0.0495, 0.6686, 0.6795], ["H", "2a", 0.073, 0.656, 0.2944], ["H", "2a", 0.1376, 0.0426, 0.3923], ["H", "2a", 0.1284, 0.2465, 0.7659], ["H", "2a", 0.1228, 0.567, 0.0244], ["H", "2a", 0.1466, 0.897, 0.8635], ["H", "2a", 0.1854, 0.2749, 0.9939], ["H", "2a", 0.2752, 0.2321, 0.5624], ["H", "2a", 0.2839, 0.3973, 0.683], ["H", "2a", 0.2795, 0.7869, 0.5744], ["H", "2a", 0.2876, 0.6075, 0.4604], ["H", "2a", 0.2878, 0.2809, 0.245], ["H", "2a", 0.3361, 0.0428, 0.7613], ["H", "2a", 0.3809, 0.8988, 0.1485], ["H", "2a", 0.4324, 0.2557, 0.954], ["H", "2a", 0.4446, 0.4876, 0.3097], ["N", "2a", 0.0604, 0.419, 0.5579], ["S", "2a", 0.0495, 0.932, 0.1441], ["S", "2a", 0.4618, 0.097, 0.4013]], "relaxed_in": "r²SCAN+rVV10", "starting_structure": "a measured one from the Crystallography Open Database"}, "ground_state": {"method": "r²SCAN+rVV10", "program": "dft", "energy_above_hull_meV_per_atom": 135, "magnetic_order": "none"}, "notes_on_the_results": {"notes": ["Electrons, whose edge lies at the zone-boundary point k = (0.5, 0, −0.5): 1.64 mₑ along b, 7.69 at 8° from the normal to the ab plane and 68 at 8° from a, with a harmonic mean of 3.98. Their density-of-states mass, with all bands and valleys, is 4.81 mₑ. At the edge's own wavevector, the next band lies 0.53 eV higher. Among the states within 0.1 eV of the edge, that vertical distance falls to about 0.33 eV.", "Holes, whose edge lies at the zone-boundary point k = (0.5, 0, −0.5): 5.39 mₑ at 17° from the normal to the ab plane, 6.89 along b and 56 at 17° from a, with a harmonic mean of 8.61. Their density-of-states mass, with all bands and valleys, is 6.38 mₑ. At the edge's own wavevector, the next band lies 0.32 eV lower. Among the states within 0.1 eV of the edge, that vertical distance falls to about 0.08 eV."], "on_the_method": {"known_error": "We have no test on crystals of molecules or on bands as narrow as its electrons' and holes', whose masses depend strongly on the functional, and whose real carriers often hop as small polarons."}}, "run_times": {"this_property": ["r²SCAN+rVV10 single point with band energies, 5 runs (64 atoms, 18 k-points): from 13 s (bands at 33 k-points) to 3.3 min (bands at 320 k-points) on 16 vCPUs, summing to 6.3 min.", "BoltzTraP2, band interpolation and Boltzmann transport (64 atoms, 6 bands, 249 irreducible k-points): 4 s on 4 vCPUs (AMD EPYC).", "Together these used 1.7 vCPU-hours."]}}